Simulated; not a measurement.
{"formula": "K3Cu2Br7", "space_group": "I4/mmm", "property": "relaxed structure and formation energy", "method": {"name": "r²SCAN+rVV10", "program": "dft"}, "notes": ["A learned potential took the relaxation's first steps, and DFT finished it. No distortion of lower symmetry was looked for, except any that an order of spins or orbitals brings, so the crystal may be unstable against one.", "The hull is built from a list of measured and predicted phases of these elements, in the same method. Most of those were relaxed by a learned potential and then loosely by DFT, which in a few left the potential's cell as it was.", "In our tests the cohesive energies of 22 transition metals missed by 0.4 eV per atom on average, and a compound carries its elements' errors in proportion.", "The states at the Fermi level are averaged over about 0.1 eV.", "A label such as K1 counts that element's sites, in the structure's order.", "The formation energy is relative to bcc K, fcc Cu and solid Br₂.", "Our list of phases has no other structure of this formula, so none was compared."], "caution": "Some of these results are doubtful; see the notes after them.", "values": {"formation_energy_eV_per_atom": -1.183, "energy_above_hull_meV_per_atom": 20, "cohesive_energy_eV_per_atom": 2.97, "band_gap_eV": 0.0, "states_at_fermi_level_per_eV_per_atom": 0.21, "unenhanced_sommerfeld_coefficient_mJ_per_K2_per_mol_of_atoms": 0.48, "density_g_per_cm3": 3.99, "volume_Å3_per_atom": 27.89, "magnetic_order": "none", "dimensions_of_bonding": 3, "is_polar": false, "nearest_neighbours_Å": {"Cu–Br": 2.51, "K–Br": 3.24}, "neighbours": {"K1": "12 Br (8 at 3.51 and 4 at 3.59 Å) [KBr₁₂ cuboctahedron]", "K2": "9 Br (1 at 3.24, 4 at 3.38 and 4 at 3.62 Å)", "Cu": "6 Br (1 at 2.51, 4 at 2.54 and 1 at 2.55 Å) [CuBr₆ octahedron]", "Br1": "2 Cu at 2.55 Å (180° apart) and 4 K at 3.59 Å", "Br2": "1 Cu at 2.51 Å and 5 K (1 at 3.24 and 4 at 3.62 Å)", "Br3": "2 Cu at 2.54 Å (174° apart) and 4 K (2 at 3.38 and 2 at 3.51 Å)"}, "lowest_mixture_of_other_formulas": [{"formula": "KCuBr3", "space_group": "P2_1/c", "share_of_atoms": 0.833, "formation_energy_eV_per_atom": -1.048, "structure_is_by_analogy": true}, {"formula": "KBr", "space_group": "Fm-3m", "share_of_atoms": 0.167, "formation_energy_eV_per_atom": -1.979, "structure_is_from": "the Materials Project"}], "energy_above_that_mixture_meV_per_atom": 20}, "structure": {"cell": {"a": 5.083, "c": 25.908}, "sites": [["K", "2a", 0, 0, 0], ["K", "4e", 0, 0, 0.1795], ["Cu", "4e", 0, 0, 0.4017], ["Br", "2b", 0, 0, 0.5], ["Br", "4e", 0, 0, 0.3046], ["Br", "8g", 0, 0.5, 0.0935]], "relaxed_in": "r²SCAN+rVV10", "before_relaxation": {"source": "a calculated one from the Alexandria database", "space_group": "I4/mmm", "cell": {"a": 5.195, "c": 26.444}, "sites": [["K", "2a", 0, 0, 0], ["K", "4e", 0, 0, 0.1793], ["Cu", "4e", 0, 0, 0.4018], ["Br", "2b", 0, 0, 0.5], ["Br", "4e", 0, 0, 0.3059], ["Br", "8g", 0, 0.5, 0.0934]]}}, "notes_on_the_results": {"notes": ["Through its 6 Br, Cu shares corners with 5 Cu (Cu–Br–Cu 174 to 180°). That count leaves out K.", "The relaxed crystal is itself among the listed phases, one from Alexandria.", "No lower state came from starting with parallel or opposed spins.", "Its electrons could fill whole bands, but these overlap the next by at least 1.75 eV.", "By the formula's charges, there are holes on its Cu or its anions, which r²SCAN+rVV10 may spread too far. So the real crystal may have moments or a gap, as most other salts with such holes do in our calculations."], "on_the_method": {"known_error": "On compounds with a large volume per atom in our tests, it missed measured formation enthalpies by 0.06 eV per atom and volumes by 1.7% on average. Its competing phases and elements may have used any of our builds. Put on one zero, their energies agreed within 0.13 meV per atom in nine of ten, but about one magnetic run in fifty ended in another state."}}, "run_times": {"relaxation_and_ground_state": ["The learned potential PET-MAD, first guess at the structure, which DFT may not use (12 atoms): 11 s on 4 vCPUs (Intel Xeon).", "r²SCAN+rVV10 single point, 9 runs (12 atoms): from 8 s (64 k-points, light settings) to 33 s (64 k-points, spin-polarised, light settings) on 4 vCPUs (Intel Xeon), summing to 3.5 min.", "r²SCAN+rVV10 single point, 8 runs (24 atoms, spin-polarised, light settings): from 10 s (32 k-points) to 28 s (36 k-points) on 16 vCPUs (Intel Xeon), summing to 2.3 min.", "r²SCAN+rVV10 relaxation (12 atoms, 100 k-points, 5 steps): 12 s on 16 vCPUs (Intel Xeon).", "r²SCAN+rVV10 single point with band energies (12 atoms, 128 k-points, bands at 91 k-points): 13 s on 16 vCPUs (Intel Xeon).", "Together these used 58 vCPU-minutes."]}}